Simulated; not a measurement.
{"formula": "YRh2Si2", "space_group": "P4/nmm", "property": "relaxed structure and formation energy", "method": {"name": "r²SCAN", "program": "dft", "known_error": "On alloys and other crystals with few anions or none in our tests, it missed measured formation enthalpies by 0.05 eV per atom and volumes by 1.5% on average. Its competing phases and elements may have used any of our builds. Put on one zero, their energies agreed within 0.13 meV per atom in nine of ten, but about one magnetic run in fifty ended in another state."}, "notes": ["A learned potential took the relaxation's first steps, and DFT finished it. No distortion of lower symmetry was looked for, except any that an order of spins or orbitals brings, so the crystal may be unstable against one.", "The hull is built from a list of measured and predicted phases of these elements, in the same method. Most of those were relaxed by a learned potential and then loosely by DFT, which in a few left the potential's cell as it was.", "In our tests the cohesive energies of 22 transition metals missed by 0.4 eV per atom on average, and a compound carries its elements' errors in proportion.", "The states at the Fermi level are averaged over about 0.1 eV.", "A label such as Rh1 counts that element's sites, in the structure's order.", "The formation energy is relative to hcp Y (ferromagnetic in r²SCAN, unlike the real metal; the moments lower that metal by about 40 meV per Y atom), fcc Rh and diamond Si."], "values": {"formation_energy_eV_per_atom": -1.127, "energy_above_hull_meV_per_atom": 67, "cohesive_energy_eV_per_atom": 5.99, "band_gap_eV": 0.0, "states_at_fermi_level_per_eV_per_atom": 0.53, "unenhanced_sommerfeld_coefficient_mJ_per_K2_per_mol_of_atoms": 1.25, "density_g_per_cm3": 7.11, "volume_Å3_per_atom": 16.4, "magnetic_order": "none", "dimensions_of_bonding": 3, "is_polar": false, "nearest_neighbours_Å": {"Rh–Si": 2.37, "Y–Rh": 3.11}, "neighbours": {"Y": "8 Rh (4 at 3.11 and 4 at 3.23 Å) and 8 Si (4 at 3.14 and 4 at 3.15 Å) [1 more Si at 3.76 Å]", "Rh1": "4 Si at 2.41 Å, 4 Rh at 2.90 Å and 4 Y at 3.23 Å", "Rh2": "5 Si (1 at 2.37 and 4 at 2.40 Å) and 4 Y at 3.11 Å", "Si1": "4 Rh at 2.40 Å, 4 Si at 2.90 Å and 4 Y at 3.14 Å", "Si2": "5 Rh (1 at 2.37 and 4 at 2.41 Å) and 4 Y at 3.15 Å [1 more Y at 3.76 Å]"}, "lowest_mixture_of_other_formulas": [{"formula": "YRh3Si2", "space_group": "Imma", "share_of_atoms": 0.436, "formation_energy_eV_per_atom": -1.132, "structure_is_from": "the Materials Project"}, {"formula": "Y2Rh3Si5", "space_group": "C2/c", "share_of_atoms": 0.364, "formation_energy_eV_per_atom": -1.026, "structure_is_from": "the Materials Project"}, {"formula": "Y3Rh4Si4", "space_group": "Immm", "share_of_atoms": 0.2, "formation_energy_eV_per_atom": -1.129, "structure_is_by_analogy": true}], "energy_above_that_mixture_meV_per_atom": -34}, "structure": {"origin_choice": 2, "cell": {"a": 4.1, "c": 9.757}, "sites": [["Y", "2c", 0.25, 0.25, 0.2558], ["Rh", "2a", 0.75, 0.25, 0], ["Rh", "2c", 0.25, 0.25, 0.6279], ["Si", "2b", 0.75, 0.25, 0.5], ["Si", "2c", 0.25, 0.25, 0.8707]], "relaxed_in": "r²SCAN", "before_relaxation": {"source": "a calculated one from the Alexandria database", "space_group": "P4/nmm", "origin_choice": 2, "cell": {"a": 4.129, "c": 9.789}, "sites": [["Y", "2c", 0.25, 0.25, 0.2565], ["Rh", "2a", 0.75, 0.25, 0], ["Rh", "2c", 0.25, 0.25, 0.6274], ["Si", "2b", 0.75, 0.25, 0.5], ["Si", "2c", 0.25, 0.25, 0.8703]]}}, "notes_on_the_results": {"notes": ["The crystal lies 67 meV per atom above another structure of this formula, a measured one (COD 1539353) in space group I4/mmm. That structure has a formation energy of −1.194 eV per atom and 16.3 Å³ per atom, and is listed with 5 atoms in its primitive cell. On its own mesh of k-points, that structure's gap is zero in r²SCAN.", "No lower state came from starting with parallel or opposed spins."]}, "run_times": {"relaxation_and_ground_state": ["The learned potential PET-MAD, first guess at the structure, which DFT may not use (10 atoms): 19 s on 4 vCPUs (AMD EPYC).", "r²SCAN single point, 11 runs: from 8 s (10 atoms, 196 k-points, spin-polarised, light settings) to 37 s (20 atoms, 98 k-points, spin-polarised, light settings) on 4 vCPUs (Intel Xeon), summing to 3.1 min.", "r²SCAN single point, 2 runs (20 atoms, spin-polarised, light settings): 12 s (108 k-points) and 57 s (128 k-points) on 16 vCPUs.", "r²SCAN relaxation, 2 runs (10 atoms, 5 steps): 13 s (256 k-points) and 18 s (576 k-points) on 16 vCPUs (Intel Xeon).", "r²SCAN single point with band energies (10 atoms, 256 k-points, bands at 148 k-points): 15 s on 16 vCPUs (Intel Xeon).", "Together these used 44 vCPU-minutes."]}}